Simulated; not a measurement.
{"formula": "EuAu2Si2", "space_group": "I4/mmm", "property": "magnetic ground state among collinear orders", "method": {"name": "r²SCAN", "program": "dft", "known_error": "On compounds whose moments are Eu's in our tests, it told rightly whether a magnet has a net moment or is an antiferromagnet in 40 of 65, gave a net moment to 25 of the 51 antiferromagnets, and gave moments to all 6 that have no magnetic order. Its competing phases and elements may have used one too. Put on one zero, their energies agreed within 0.13 meV per atom in nine of ten, but about one magnetic run in fifty ended in another state."}, "notes": ["The moments are spins alone, and a site's is that within a sphere whose radius is about 0.4 of its atom's shortest bond.", "The values with spin–orbit coupling rest on a further run, with no atom moved and the spins started along c. All the others leave it out.", "r²SCAN puts Eu's filled 4f levels too high, which narrows the gap of a compound of divalent Eu or closes it, and its volume can be 5% too small.", "r²SCAN can choose the wrong magnetic order in a metal."], "caution": "Some of these results are doubtful; see the notes after them.", "structure": {"cell": {"a": 4.353, "c": 10.139}, "sites": [["Eu", "2a", 0, 0, 0], ["Au", "4d", 0, 0.5, 0.25], ["Si", "4e", 0, 0, 0.385]], "relaxed_in": "r²SCAN", "starting_structure": "a measured one from the Crystallography Open Database"}, "values": {"magnetic_order": "antiferromagnetic", "kind_of_order_is_decided_in_this_method": true, "net_moment_μB_per_formula_unit": 0.0, "site_moments_μB": {"Eu": [6.76, -6.76]}, "with_spin_orbit": {"sizes_of_spin_moments_μB": {"Eu": 6.72}}, "without_it_on_the_same_k_points": {"sizes_of_spin_moments_μB": {"Eu": 6.76}}, "list_of_orders": [{"order": "the ground state's order (spins opposed in half of the Eu–Eu pairs at 4.36 Å and half at 5.92 Å)", "energy_meV_per_magnetic_atom": -10.2}, {"order": "spins opposed in all of the Eu–Eu pairs at 4.36 Å and half at 5.92 Å", "energy_meV_per_magnetic_atom": -9.6}, {"order": "spins opposed in none of the Eu–Eu pairs at 4.36 Å and all at 5.92 Å", "energy_meV_per_magnetic_atom": -8.9}, {"order": "parallel spins", "energy_meV_per_magnetic_atom": 0}]}, "measured": ["The measured magnetic order is antiferromagnetic, by Mössbauer spectroscopy, at low temperature (quoted by Bi et al., arXiv:1203.3387, 2012).", "A real order can be non-collinear, or repeat over a longer distance than any of the few arrangements that are calculated."], "ground_state": {"method": "r²SCAN", "program": "dft", "energy_above_hull_meV_per_atom": 0}, "notes_on_the_results": {"notes": ["By their coarse meshes of k-points, the list's energies can be several meV off.", "Spins are opposed in half of the Eu–Eu pairs at 4.35 Å and in half at 5.93 Å. The spins form alternating (101) layers, 4.0 Å apart.", "This is the lowest state found from four collinear starts. The list's distances and energies, per Eu, are from rougher runs with fewer k-points, on the structure relaxed from parallel spins. With the two compared states relaxed and with the full k-points, this state lies 8.0 meV per Eu below parallel spins.", "Spin–orbit coupling takes the ground state's density of states at the Fermi level from 0.47 to 0.58 per eV per atom."]}}